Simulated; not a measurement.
{"formula": "VMnRuGa", "space_group": "P4mm", "property": "relaxed structure and formation energy", "method": {"name": "r²SCAN", "program": "dft", "known_error": "On magnetic metals in our tests, it missed measured formation enthalpies by 0.08 eV per atom and volumes by 2% on average. Its competing phases and elements may have used any of our builds. Put on one zero, their energies agreed within 0.13 meV per atom in nine of ten, but about one magnetic run in fifty ended in another state."}, "notes": ["A learned potential took the relaxation's first steps, and DFT finished it. No distortion of lower symmetry was looked for, except any that an order of spins or orbitals brings, so the crystal may be unstable against one.", "The hull is built from a list of measured and predicted phases of these elements, in the same method. Most of those were relaxed by a learned potential and then loosely by DFT, which in a few left the potential's cell as it was.", "In our tests the cohesive energies of 22 transition metals missed by 0.4 eV per atom on average, and a compound carries its elements' errors in proportion.", "The states at the Fermi level are averaged over about 0.1 eV.", "Our list of phases has no other structure of this formula, so none was compared.", "r²SCAN can give a metal moments that are too large, or that the real one lacks, and can choose the wrong order."], "structure": {"cell": {"a": 3.103, "c": 5.657}, "sites": [["V", "1a", 0, 0, 0], ["Mn", "1b", 0.5, 0.5, 0.2423], ["Ru", "1b", 0.5, 0.5, 0.7432], ["Ga", "1a", 0, 0, 0.4968]], "relaxed_in": "r²SCAN", "before_relaxation": {"source": "a calculated one from the Alexandria database", "space_group": "P4mm", "cell": {"a": 2.98, "c": 5.857}, "sites": [["V", "1a", 0, 0, 0], ["Mn", "1b", 0.5, 0.5, 0.2256], ["Ru", "1b", 0.5, 0.5, 0.7407], ["Ga", "1a", 0, 0, 0.475]]}}, "values": {"formation_energy_eV_per_atom": -0.337, "energy_above_hull_meV_per_atom": 95, "cohesive_energy_eV_per_atom": 4.6, "band_gap_eV": 0.0, "states_at_fermi_level_per_eV_per_atom": 0.63, "unenhanced_sommerfeld_coefficient_mJ_per_K2_per_mol_of_atoms": 1.49, "density_g_per_cm3": 8.44, "volume_Å3_per_atom": 13.61, "magnetic_order": "ferrimagnetic", "kind_of_order_is_decided_in_this_method": true, "net_moment_μB_per_formula_unit": 2.08, "dimensions_of_bonding": 3, "is_polar": true, "nearest_neighbours_Å": {"V–Mn": 2.59, "Ru–Ga": 2.6}, "neighbours": {"V": "4 Mn at 2.59 Å, 4 Ru at 2.63 Å, 2 Ga at 2.81 and 2.85 Å and 4 V at 3.10 Å", "Mn": "4 V at 2.59 Å, 4 Ga at 2.62 Å and 2 Ru at 2.82 and 2.83 Å", "Ru": "4 Ga at 2.60 Å, 4 V at 2.63 Å, 2 Mn at 2.82 and 2.83 Å and 4 Ru at 3.10 Å", "Ga": "4 Ru at 2.60 Å, 4 Mn at 2.62 Å and 2 V at 2.81 and 2.85 Å"}, "shortest_distances_of_other_pairs_Å": {"Mn–Mn": 3.1, "Ga–Ga": 3.1}, "lowest_mixture_of_other_formulas": [{"formula": "Mn2VGa", "space_group": "Fm-3m", "share_of_atoms": 0.5, "formation_energy_eV_per_atom": -0.311, "structure_is_from": "the Materials Project"}, {"formula": "Ru2VGa", "space_group": "Fm-3m", "share_of_atoms": 0.5, "formation_energy_eV_per_atom": -0.554, "structure_is_from": "the Materials Project"}], "energy_above_that_mixture_meV_per_atom": 95}, "notes_on_the_results": {"notes": ["The formation energy is relative to bcc V, antiferromagnetic δ-Mn (lower in r²SCAN than its usual form), hcp Ru and α-Ga."]}, "run_times": {"relaxation_and_ground_state": ["The learned potential PET-OMat, first guess at the structure, which DFT may not use (4 atoms): 11 s on 4 vCPUs (AMD EPYC).", "r²SCAN single point (4 atoms, 192 k-points, spin-polarised): 8 s on 4 vCPUs (AMD EPYC).", "r²SCAN single point (8 atoms, 400 k-points, spin-polarised, light settings): 48 s on 16 vCPUs (Intel Xeon).", "r²SCAN relaxation, 2 runs (spin-polarised): 14 s (8 atoms, 200 k-points, 6 steps) and 15 s (4 atoms, 810 k-points, 7 steps) on 4 vCPUs (AMD EPYC).", "r²SCAN relaxation, 5 runs (spin-polarised): from 15 s (8 atoms, 400 k-points, 3 steps) to 29 s (4 atoms, 3,888 k-points, 5 steps) on 16 vCPUs (Intel Xeon), summing to 2.0 min.", "r²SCAN single point, 10 runs (spin-polarised, light settings): from 6 s (4 atoms, 810 k-points) to 23 s (16 atoms, 196 k-points) on 4 vCPUs, summing to 2.1 min.", "r²SCAN single point, 4 runs (spin-polarised): from 9 s (8 atoms, 400 k-points, light settings) to 24 s (16 atoms, 384 k-points) on 16 vCPUs (Intel Xeon), summing to 69 s.", "r²SCAN single point with band energies (4 atoms, 3,888 k-points, bands at 342 k-points, spin-polarised): 19 s on 16 vCPUs (Intel Xeon).", "Together these used 79 vCPU-minutes."]}}